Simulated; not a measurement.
{"formula": "Y", "space_group": "P6_3/mmc", "property": "the elastic constants, and the bulk, shear and Young's moduli", "method": {"name": "small strains, starting from the crystal as relaxed in rVV10", "program": "VASP 6.6.1", "run_in": "rVV10", "as_run": ["VASP strained the relaxed crystal, in rVV10."], "in_general": "The cell is strained slightly along each independent direction, its atoms are relaxed, and the elastic constants are read from the stresses, in the ground state's own method and magnetic order. The moduli are Hill's means for a dense polycrystal at 0 K. They say how a perfect crystal gives at first, and nothing of when it yields or breaks. Our DFT code, VASP or ABINIT gives the forces and stresses, and our own scripts fit the constants to them. Outside our DFT code they also relax the atoms, and they correct VASP's stress for its cutoff."}, "notes": ["VASP strained the relaxed crystal, in rVV10."], "values": {"bulk_modulus_in_GPa": 43, "shear_modulus_in_GPa": 27, "Young's_modulus_in_GPa": 68}, "structure": {"cell": {"a": 3.647, "c": 5.675}, "sites": [["Y", "2c", "1/3", "2/3", 0.25]], "relaxed_in": "rVV10", "starting_structure": "a measured one from the Crystallography Open Database"}, "notes_on_the_results": {"notes": ["Elastic constants in GPa (atoms relaxed under strains of about 2%, x along a and y in the plane of a and b): C₁₁ = 81.3, C₁₂ = 24.1, C₁₃ = 23.3, C₃₃ = 83.2, C₄₄ = 25.1.", "A polycrystal, by Hill's mean: bulk modulus 43.0 GPa, shear modulus 27.4 GPa, Young's modulus 67.8 GPa, Poisson's ratio 0.24."]}, "run_times": {"this_calculation": ["The learned potential PET-OMat, finite-difference Hessian to precondition DFT's relaxation, 4 runs (2 atoms): 1 to 10 s each on 4 vCPUs (AMD EPYC), summing to 22 s.", "VASP, rVV10 relaxation in a fixed cell for the elastic constants, 4 runs (2 atoms, 7,260 k-points): from 98 s (1 step) to 27 min (5 steps) on 16 vCPUs, summing to 50 min.", "Together these used 13 vCPU-hours."]}}